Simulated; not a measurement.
{"formula": "C22H14N4O4", "space_group": "P-1", "property": "spin–orbit splittings at the band edges", "method": {"name": "r²SCAN with spin–orbit coupling", "program": "dft", "known_error": "In our tests on 11 semiconductors with no atom heavier than tellurium, r²SCAN's split-off energies were typically 5% under the measured ones (in Carrier and Wei, arXiv:cond-mat/0403409), while its gaps are usually too narrow, and its spin splittings have had only one test against measurement (Sakano et al., arXiv:1205.3005)."}, "notes": ["The bands, and so the gap, were made self-consistent with spin–orbit coupling, with no atom moved.", "The crystal has an inversion, which with time reversal keeps every level twofold, so no band's spins are split.", "Coordinates of k are in the reciprocal axes of the conventional cell."], "caution": "The crystal's structure or ground state is in some doubt; see the notes after the results.", "structure": {"cell": {"a": 4.301, "b": 6.616, "c": 16.579, "alpha": 101.43, "beta": 90.5, "gamma": 105.57}, "sites": [["C", "2i", 0.0239, 0.3335, 0.4351], ["C", "2i", 0.0298, 0.9362, 0.162], ["C", "2i", 0.056, 0.1708, 0.3692], ["C", "2i", 0.0842, 0.809, 0.0872], ["C", "2i", 0.0973, 0.4991, 0.5804], ["C", "2i", 0.0973, 0.0362, 0.312], ["C", "2i", 0.1202, 0.3354, 0.5166], ["C", "2i", 0.1406, 0.9002, 0.2387], ["C", "2i", 0.232, 0.6497, 0.0873], ["C", "2i", 0.2858, 0.7362, 0.2376], ["C", "2i", 0.3287, 0.6114, 0.1625], ["H", "2i", 0.0002, 0.8363, 0.0295], ["H", "2i", 0.1756, 0.5008, 0.6428], ["H", "2i", 0.1721, 0.827, 0.7841], ["H", "2i", 0.2223, 0.8897, 0.8888], ["H", "2i", 0.2161, 0.208, 0.529], ["H", "2i", 0.2757, 0.5541, 0.03], ["H", "2i", 0.3669, 0.7055, 0.2947], ["O", "2i", 0.4357, 0.5887, 0.7718], ["O", "2i", 0.4882, 0.667, 0.9059], ["N", "2i", 0.1204, 0.9121, 0.8375], ["N", "2i", 0.4766, 0.4436, 0.1617]], "relaxed_in": "r²SCAN+rVV10", "starting_structure": "a measured one from the Crystallography Open Database"}, "values": {"r²SCAN_gap_without_the_coupling_eV": 1.42, "r²SCAN_gap_with_the_coupling_eV": 1.42, "valence_top_at": "zone-boundary point k = (0.5, 0, −0.5)", "conduction_bottom_at": "near k = (0.4, 0.08, −0.38)", "valence_spin_splitting_meV": 0, "valence_spin_splitting_coefficient_α_eV_Å": 0, "conduction_spin_splitting_meV": 0, "conduction_spin_splitting_coefficient_α_eV_Å": 0}, "ground_state": {"method": "r²SCAN+rVV10", "program": "dft", "energy_above_hull_meV_per_atom": 414, "magnetic_order": "none"}, "notes_on_the_results": {"notes": ["Without the coupling, neither edge is a threefold level that lies clear of the other bands, so no split-off energy is given.", "The remaining notes are on the crystal's structure and ground state.", "In our tests on crystals of molecules, so narrow a gap in r²SCAN+rVV10 was typically 25 to 40% narrower than HSE06's, which may itself be too narrow."]}, "run_times": {"this_property": ["r²SCAN single point, 2 runs (44 atoms): 7 s (24 k-points) and 15 s (108 k-points) on 16 vCPUs (AMD EPYC).", "r²SCAN single point with band energies, 2 runs (44 atoms, 24 k-points): 13 s (bands at 45 k-points) and 20 s (bands at 92 k-points) on 16 vCPUs (AMD EPYC).", "r²SCAN+SOC single point with band energies (44 atoms, 24 k-points, with a search for the band edges over many further k-points): 19 s on 16 vCPUs (AMD EPYC).", "Together these used 20 vCPU-minutes."]}}